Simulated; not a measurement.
{"formula": "CaMnPa2O8", "space_group": "Cmmm", "property": "band gap", "method": {"name": "HSE06, without phonons or spin–orbit coupling, but for the values that name the coupling", "program": "dft", "known_error": "In our tests on 44 magnetic insulators of 3d metals, HSE06 missed the measured gap, mostly an edge of absorption, by 0.7 eV on average, and was usually too wide."}, "notes": ["Whether the gap is direct is judged in the zone of the magnetic cell, which is twice as large as the crystal's primitive cell and folds its bands.", "Excitations within a partly filled d shell can absorb light far below this gap.", "That is with the moments along c, and is only an estimate, since a magnet's band edges may be other states in the two methods.", "The remaining notes are on the crystal's structure and ground state.", "Few compounds of Pa have been made, so a missing competing phase is likelier than usual.", "r²SCAN can choose the wrong magnetic order, or give one to a crystal that really has none."], "values": {"band_gap_eV": 2.91, "gap_type": "indirect", "least_direct_gap_eV": 2.99, "band_gap_with_spin_orbit_eV": 2.85}, "structure": {"cell": {"a": 6.758, "b": 6.86, "c": 6.988}, "sites": [["Ca", "2a", 0, 0, 0], ["Mn", "2d", 0, 0, 0.5], ["Pa", "4l", 0, 0.5, 0.2567], ["O", "4i", 0, 0.3196, 0], ["O", "4j", 0, 0.2848, 0.5], ["O", "8o", 0.1895, 0, 0.294]], "relaxed_in": "r²SCAN", "starting_structure": "a calculated one from the Alexandria database"}, "ground_state": {"method": "r²SCAN", "program": "dft", "energy_above_hull_meV_per_atom": 185, "band_gap_eV": 1.98, "band_gap_with_spin_orbit_eV": 1.92, "magnetic_order": "antiferromagnetic"}, "notes_on_the_results": {"notes": ["The gap with spin–orbit coupling is HSE06's, less the 0.06 eV that the coupling takes from the gap in r²SCAN on this structure."]}, "run_times": {"this_property": ["HSE06 single point with band energies (24 atoms, 30 k-points, bands at 8 k-points, spin-polarised): 14 min on 16 vCPUs (Intel Xeon)."]}}